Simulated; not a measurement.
{"formula": "Cu2TiTe3", "space_group": "C2/m", "property": "point defect", "of": {"defect": "Cu vacancy", "site": ["Cu", "4i", 0.2852, 0, 0.575]}, "method": {"name": "HSE06 supercell at one k-point, with the atoms held where r²SCAN left them after a search in PBEsol, and corrected for its size", "program": "VASP 6.6.1, with our DFT code for the band gap and the permittivities, and pydefect 0.10.1 for the correction", "known_error": "This sort of defect wasn't checked systematically, but donors' levels deeper than 0.1 eV were 0.3 eV from measured ones on average, and anion vacancies' 0.5 eV; those tests had no host whose gap r²SCAN closes."}, "notes": ["A shallow level's depth isn't the hybrid's own, since the model takes its mass and permittivity from the study in r²SCAN.", "The remaining notes are on the crystal's structure and ground state.", "r²SCAN puts Cu's and Ag's filled d levels too high, so such a compound's gap is typically 0.6 to 1.1 eV too narrow, and can close."], "caution": "Some of these results are doubtful; see the notes after them.", "values": {"host_band_gap_eV": 0.4, "stable_charges": [0, -1], "transition_levels": [{"charges": "0/-1", "above_valence_band_eV": 0.01, "below_conduction_band_eV": 0.38, "kind": "shallow acceptor"}]}, "structure": {"cell": {"a": 19.987, "b": 4.003, "c": 7.179, "beta": 97.69}, "sites": [["Cu", "4i", 0.0456, 0, 0.1521], ["Cu", "4i", 0.2852, 0, 0.575], ["Ti", "4i", 0.3537, 0, 0.9393], ["Te", "4i", 0.0859, 0, 0.8317], ["Te", "4i", 0.2481, 0, 0.2117], ["Te", "4i", 0.4158, 0, 0.6369]], "relaxed_in": "r²SCAN", "starting_structure": "a measured one from the Crystallography Open Database"}, "ground_state": {"method": "r²SCAN", "program": "our DFT code", "energy_above_hull_meV_per_atom": 0, "magnetic_order": "none"}, "notes_on_the_results": {"notes": ["Charges from +1 to −1 were calculated, in a supercell of 48 atoms whose images lie 10.8 Å apart. There, at one mean-value k-point, away from Γ, VASP relaxed eight defect structures with PBEsol, and then, with r²SCAN, the best at each charge that the defect held. A relaxation stops, often at its first step in the second functional, once it is predicted to gain under 4 meV more in the first or 8 meV in the second, and that gain is counted. One that runs out of steps may have up to 50 meV left. The size correction (after Kumagai and Oba) uses a static permittivity of 14 to 35 by axis, from our DFT code's perturbation theory with r²SCAN. That functional gives this crystal next to no gap, so the permittivity is a rough one, from a coarse k-mesh that avoids the points of high symmetry. Of two sites it is on the one that is lowest at a charge of −1, by 0.41 eV in PBEsol. Its other charges were started only there, and on another site its levels may differ.", "VASP then ran HSE06 on two of the defect's structures and on the perfect cell, with the atoms held. Those are the states that were stable in r²SCAN or might become so, and the hybrid hasn't tested any other charge. The valence-band top is the perfect cell's highest level, moved by r²SCAN's step from its k-point to the true top, and the gap of 0.4 eV is HSE06's by our DFT code. Spin–orbit coupling is left out, and may narrow that gap by up to a few tenths of an eV.", "As the Fermi level rises through the gap, the defect's charge goes from 0 to −1. (0/−1) is shallow: no deeper state of its hole was found, and a hydrogen-like model with a calculated band mass of 0.43 free-electron masses binds it by roughly 0.013 eV. No positive state was found to be stable in the gap.", "Counting from the valence-band top, the study from r²SCAN's energies, in the same gap, has (0/−1) shallow, about 0.013 eV from the valence-band top by a hydrogen-like model.", "At a charge of −1, its 4 nearest Te (at first 2.59 to 2.66 Å away) move about 0.05 Å inwards, its 2 nearest Cu (at first 2.60 Å away) move by under 0.05 Å on average, and its nearest Ti (at first 2.79 Å away) moves by under 0.05 Å on average.", "In HSE06 some of the charge is in a band at a charge of 0, so that state is left out.", "These further numbers aren't settled. A state at a charge of 0 isn't counted, since some of the charge is in a band. If it is counted, then by HSE06's own states, at 0 and −1, (0/−1) lies 0.07 eV above the valence-band top. The energy of so spread a hole depends on the cell. At its one k-point, the perfect crystal's highest filled level lies 0.19 eV below the valence-band top, and the hole gains up to 0.11 eV by exchange with itself.", "With so narrow a gap in r²SCAN the bands are far from parabolic, so the band mass is rough, and so is a shallow level's depth.", "In r²SCAN the crystal's bands meet or nearly do, so its step to the valence-band top is rough.", "The remaining notes are on the crystal's structure and ground state.", "Spin–orbit coupling takes the ground state's density of states at the Fermi level from 0.03 to 0.06 per eV per atom."]}, "run_times": {"this_property": ["Our DFT code, r²SCAN single point (12 atoms, 36 k-points): 7 s on 4 vCPUs (Intel Xeon 6975P-C).", "Our DFT code, HSE06 single point with band energies, 4 runs (12 atoms, 64 k-points): from 3.5 min (bands at 11 k-points) to 7.4 min (bands at 9 k-points) on 16 vCPUs, summing to 22 min.", "Our DFT code, HSE06 single point (12 atoms, 64 k-points): 2.6 min on 16 vCPUs (AMD EPYC).", "Our DFT code, r²SCAN single point with band energies (12 atoms, 80 k-points, bands at 4 k-points): 19 s on 4 vCPUs (AMD EPYC).", "Our DFT code, r²SCAN DFPT permittivity and Born charges with their ground state (12 atoms, 36 k-points): 3.2 min on 16 vCPUs (AMD EPYC).", "Our DFT code, r²SCAN DFPT Γ-point phonons with their ground state (12 atoms, 36 k-points): 15 min on 16 vCPUs (AMD EPYC).", "pydefect, finite-size charge corrections, 8 runs: 2 s each on 4 vCPUs, summing to 16 s.", "Its runs, timed or not, include those on the perfect crystal, and the semilocal search for the defect's structures."]}}